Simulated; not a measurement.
{"formula": "YFeO3", "space_group": "Pnma", "property": "relaxed structure and ground state", "method": {"name": "LAK", "program": "VASP 6.6.1", "in_general": "The crystal is relaxed with density functional theory in VASP, a plane-wave PAW code, using LAK, a meta-GGA functional, with spin. DFT starts from a learned potential's guess (PET-MAD or PET-OMat) where that lies near the starting structure, and from the starting structure too where the guess goes far. A few collinear magnetic orders are tried wherever a moment survives, and the relaxation keeps the starting symmetry unless such an order lowers it. All this is at 0 K, for perfectly ordered crystals, without zero-point energy, spin–orbit coupling, a Hubbard U or long-range dispersion forces. VASP gives the energies, forces and stresses, and our own optimiser moves the atoms and the cell, with the stress corrected for the finite cutoff."}, "values": {"volume_Å3_per_atom": 11.53, "density_g_per_cm3": 5.55, "formation_energy_eV_per_atom": -2.868, "band_gap_eV": 2.13, "least_direct_gap_eV": 2.13, "magnetic_order": "antiferromagnetic", "net_spin_moment_μB_per_formula_unit": 0.0, "largest_atomic_spin_moment_μB": 3.91}, "structure": {"cell": {"a": 5.65, "b": 7.671, "c": 5.322}, "sites": [["Y", "4c", 0.069, 0.25, 0.4819], ["Fe", "4a", 0, 0, 0], ["O", "4c", 0.4593, 0.25, 0.6119], ["O", "8d", 0.1953, 0.5574, 0.6931]], "relaxed_in": "LAK", "starting_structure": "a measured one from the Crystallography Open Database", "before_relaxation": {"space_group": "Pnma", "cell": {"a": 5.588, "b": 7.595, "c": 5.274}, "sites": [["Y", "4c", 0.0685, 0.25, 0.4821], ["Fe", "4a", 0, 0, 0], ["O", "4c", 0.4603, 0.25, 0.6104], ["O", "8d", 0.1954, 0.5567, 0.6922]]}}, "measured": ["Measured at an unlisted temperature: a = 5.588 Å, b = 7.595 Å and c = 5.274 Å (Acta Crystallographica B, 1995; COD 2101386). The relaxed volume is 3.0% larger. In the measured cell, the relaxed fractional coordinates put every atom within 0.01 Å of its measured place."], "notes_on_the_results": {"notes": ["Relaxed YFeO₃: space group Pnma, 20 atoms in the primitive cell, 11.53 Å³ per atom, 5.55 g/cm³", "Neighbours: Y has 8 O at 2.25 to 2.71 Å [1 more O at 3.22 Å]. Fe has 6 O (4 at 2.02 and 2 at 2.05 Å) [FeO₆ octahedron]. O1 has 2 Fe at 2.02 Å (143° apart) and 2 Y at 2.25 and 2.31 Å. O2 has 2 Fe at 2.02 and 2.05 Å (145° apart) and 3 Y (1 at 2.30, 1 at 2.51 and 1 at 2.71 Å). The shortest Y–Fe distance is 3.10 Å, Y–Y 3.75 Å and Fe–Fe 3.84 Å.", "Formation energy: −2.868 eV per atom, from hcp Y (space group P6_3/mmc, ferromagnetic in LAK, unlike the real metal), ferromagnetic bcc Fe (space group Im-3m) and O₂ molecules.", "Magnetism: antiferromagnetic, with no net moment. Spins are opposed in all of the Fe–Fe pairs at 3.84 Å and in all at 3.88 Å. The spins form alternating (110) layers, 2.3 Å apart. The pairs that O bridges at over 140° are Fe–O–Fe at 3.84 Å (143°) and 3.88 Å (145°), all opposed. The moments within atomic spheres, whose radii are about 0.4 of each atom's shortest bond and so grow with it, are Fe ±3.91 μB.", "This is the lowest state found from 18 collinear starts. On the structure relaxed from parallel spins, rougher runs with fewer k-points give the states these energies in meV per Fe, by the share of Fe–Fe pairs that are opposed: this order (all at 3.85 Å, all at 3.89 Å and none at 5.34 Å), −228; half at 3.85 Å, all at 3.89 Å and none at 5.34 Å, −196; none at 3.85 Å, all at 3.89 Å and none at 5.34 Å, −163; all at 3.85 Å, half at 3.89 Å and none at 5.34 Å, −158; parallel, 0. With each relaxed and with the full k-points, this state lies 236 meV per Fe below parallel spins. The list leaves out further states, from −156 up.", "Band gap (LAK): 2.13 eV, direct, at the zone-boundary point k = (0, 0.5, 0.5). Here k is in the reciprocal axes of the conventional cell."]}, "run_times": {"this_calculation": ["VASP, LAK single point, 11 runs (20 atoms, light settings): from 6.9 min (36 k-points) to 18 min (54 k-points, spin-polarised) on 4 vCPUs, summing to 2.6 h.", "VASP, LAK single point, 16 runs (spin-polarised): from 10 min (20 atoms, 36 k-points, light settings) to 26 min (40 atoms, 24 k-points, light settings) on 16 vCPUs, summing to 4.8 h.", "The learned potential PET-OMat, finite-difference Hessian to precondition DFT's relaxation, 2 runs (20 atoms): 9 to 10 s each on 4 vCPUs (Intel Xeon).", "VASP, LAK relaxation, 2 runs (20 atoms, spin-polarised, 4 steps): 21 min (54 k-points) and 26 min (24 k-points) on 16 vCPUs.", "VASP, LAK single point with band energies (20 atoms, 96 k-points, bands at 106 k-points, spin-polarised): 30 min on 16 vCPUs (Intel Xeon).", "Together these used 107 vCPU-hours."]}}